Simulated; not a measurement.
{"formula": "RbPaNpO6", "space_group": "Imma", "property": "orbital make-up of the electronic states", "method": {"name": "r²SCAN, with Löwdin's projections of the states", "program": "our DFT code", "known_error": "In our tests on 61 crystals, our DFT code and VASP agreed within 0.05 eV on a centre and 1 point on a share nine times in ten, but another choice of orbitals often changes a share by 10 to 60% of itself, and typically moves a centre by 0.1 eV, or by 0.3 for an early metal's d and 0.7 for a metal's p."}, "notes": ["Our DFT code projects the states on free atoms' orbitals, made orthogonal by Löwdin's method, and our own script averages over energy, so counts and shares are approximate.", "A shell's centre is the mean energy of the middle 80% of its filled states, over all its element's atoms, and its marks are the means around their 10% and 90% points. Its count includes its share of the bonds, so a formally empty shell has one too.", "What a shell has below the lowest energy that is counted, as in the 2s bands of N, O and F, is left out, so its count can be short.", "Energies are from the valence-band top, and states are counted down to −12 eV, or −17 for Rb 4p. A shell may have gaps between its marks, so its centre is a mean and needn't be a level. Weight in a distant band can pull a mark far out, and the centre too.", "In reality the 5f states of Pa and Np are much changed by spin–orbit coupling and by correlation, which are left out, so their figures are only a rough guide.", "The shares of the highest filled and the lowest empty state are means over any states that are degenerate with them. Those within 0.3 eV can differ, since a flatter band nearby can outweigh that state.", "The rest of the states lies in shells that aren't named, such as most elements' outer s, or in no orbital, as between the atoms. Most metals' empty p shells aren't projected on, so their neighbours' counts and shares take in part of that weight.", "The d shells of Pa and Np are wide enough to take in part of the neighbours' states, so their weight in the filled states can be too high.", "These states are calculated without spin–orbit coupling, which would split Rb 4p.", "The remaining notes are on the crystal's structure and ground state.", "Few compounds of Pa have been made, so a missing competing phase is likelier than usual.", "A partly filled 5f shell has several states in r²SCAN, and a calculation can end in one that is up to 0.1 eV per atom above the lowest, with another gap and another ranking of the magnetic orders.", "The ground state's moments on neptunium are the spins alone, without the orbital moments that spin–orbit coupling brings. The real moments on neptunium, and their order, may be quite different, or they may vanish.", "r²SCAN puts the filled 5f levels of neptunium too high and the empty ones too low, so the real gap may be much wider than r²SCAN's, as it was by 1.5 to 2 eV in our tests of three dioxides.", "With spin–orbit coupling a gap in r²SCAN is usually too narrow, so it needn't be nearer the real one than the gap without.", "r²SCAN can choose the wrong magnetic order, or give one to a crystal that really has none."], "caution": "The crystal's structure or ground state is in some doubt; see the notes after the results.", "values": {"filled_shells": {"Rb 4p": {"electrons_per_atom": 6.0, "centre_eV": -10.21, "lower_mark_eV": -10.3, "upper_mark_eV": -10.2}, "Pa 6d": {"electrons_per_atom": 1.5, "centre_eV": -3.36, "lower_mark_eV": -4.3, "upper_mark_eV": -2.0}, "Pa 5f": {"electrons_per_atom": 1.5, "centre_eV": -2.1, "lower_mark_eV": -3.3, "upper_mark_eV": -0.9}, "Np 6d": {"electrons_per_atom": 1.6, "centre_eV": -3.54, "lower_mark_eV": -4.4, "upper_mark_eV": -2.4}, "Np 5f": {"electrons_per_atom": 3.6, "centre_eV": -1.63, "lower_mark_eV": -3.2, "upper_mark_eV": 0.0}, "O 2p": {"electrons_per_atom": 4.5, "centre_eV": -2.4, "lower_mark_eV": -4.0, "upper_mark_eV": -0.9}}, "shares_within_0.3_eV_of_the_valence_band_top_percent": {"Np 5f": 99}, "shares_within_0.3_eV_of_the_conduction_band_bottom_percent": {"Np 5f": 86, "O 2p": 8, "Pa 5f": 3, "Pa 6d": 1, "the rest": 1}, "shares_of_the_highest_filled_state_percent": {"Np 5f": 99}, "shares_of_the_lowest_empty_state_percent": {"Np 5f": 88, "Pa 5f": 6, "O 2p": 5, "the rest": 1}}, "structure": {"cell": {"a": 7.915, "b": 7.938, "c": 11.164}, "sites": [["Rb", "4e", 0, 0.25, 0.6219], ["Pa", "4c", 0.25, 0.25, 0.25], ["Np", "4a", 0, 0, 0], ["O", "4e", 0, 0.25, 0.3223], ["O", "4e", 0, 0.25, 0.9412], ["O", "16j", 0.184, 0.051, 0.123]], "relaxed_in": "r²SCAN", "starting_structure": "a calculated one from the Alexandria database"}, "ground_state": {"method": "r²SCAN", "program": "our DFT code", "energy_above_hull_meV_per_atom": 63, "magnetic_order": "antiferromagnetic"}, "notes_on_the_results": {"notes": ["The highest energy at which Rb 4p holds most of the states is −10.18 eV, and the next band begins 5.45 eV above that.", "The remaining notes are on the crystal's structure and ground state.", "The ground state's band edges weren't searched for again with spin–orbit coupling, so its gap with that may be too wide."]}, "run_times": {"this_property": ["Our DFT code, r²SCAN single point with density of states (36 atoms, 48 k-points, 245-point k-mesh for the density of states, spin-polarised): 2.0 min on 16 vCPUs (Intel Xeon)."]}}